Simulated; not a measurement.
{"formula": "PdPt3", "space_group": "I4/mmm", "property": "magnetic moments under pressure", "method": {"name": "r²SCAN, from cells of slightly less and more volume with the shape and atoms relaxed, at 0 K", "program": "dft", "known_error": "In our tests of r²SCAN on three strongly magnetic metals, the net moment's fall with pressure was within 12% of the measured one in two of them, but three times too small in YFe₂, and in 29 crystals whose d ln m/d ln V was 1 or more, another meta-GGA found no magnetic order in half, and typically differed by a factor of two in the rest."}, "notes": ["The values leave out spin–orbit coupling."], "caution": "The crystal's structure or ground state is in some doubt; see the notes after the results.", "structure": {"cell": {"a": 3.936, "c": 7.845}, "sites": [["Pd", "2a", 0, 0, 0], ["Pt", "2b", 0, 0, 0.5], ["Pt", "4d", 0, 0.5, 0.25]], "relaxed_in": "r²SCAN", "starting_structure": "a calculated one from the Materials Project"}, "values": {"log_moment_slope_with_log_volume": 4.82, "hydrostatic_bulk_modulus_GPa": 244}, "ground_state": {"method": "r²SCAN", "program": "dft", "energy_above_hull_meV_per_atom": 0, "magnetic_order": "ferromagnetic"}, "notes_on_the_results": {"notes": ["With 2% less and more volume (steps of 0.02 in ln V), and the shape and atoms relaxed, in the same magnetic order, the pressure changes by +5.13 and −4.61 GPa, which is a bulk modulus of 244 GPa. Each 1% of volume changes a by 0.32% and c by 0.37%.", "The integral of the spin density's size, which is 0.39 μB per atom, changes by −10.52% when squeezed and by +8.74% when stretched, so d ln m/d ln V is 4.82. The net moment changes by −0.149 and +0.123 μB per formula unit.", "The remaining notes are on the crystal's structure and ground state.", "DFT often gives a metal weak moments that the real one lacks, so this one's may not be real.", "The moments vanish in a run with spin–orbit coupling, so the magnetic order that is given may exist only without it."]}, "run_times": {"this_property": ["r²SCAN relaxation in a fixed cell, 5 runs (4 atoms, 3,456 k-points, spin-polarised, 1 step): 7 to 13 s each on 16 vCPUs (AMD EPYC), summing to 55 s."]}}